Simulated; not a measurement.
{"formula": "SrCu3Pd4O12", "space_group": "Im-3", "property": "optical response and colour of a metal", "method": {"name": "r²SCAN+U (U = 3 eV on Cu)", "program": "dft", "known_error": "In our tests on 21 metals, its reflectance near 633 nm missed the measured one by 4 percentage points in the median, but by 19 to 28 in copper, TiN and AuAl₂, and in an earlier test by 38 in VN."}, "notes": ["The spectrum is that of independent particles, without local fields or spin–orbit coupling. The free electrons' damping isn't calculated, but taken as 0.1 eV. The transitions between bands are smeared by 0.1 eV, and their lifetimes, which would smooth peaks and dips, are left out.", "A reflectance is a flat surface's at normal incidence, and the colour is that of its mirror reflection in daylight. They and ε are means over polarisations. The film is free-standing and has that mean ε, and the sunlight is AM1.5G. The sphere is far smaller than the wavelength, and a value for a range is a mean over photon energy. The dip is the lowest clear local minimum from 390 to 750 nm, and its place is only rough.", "These are the figures of the magnetic order that is given, and can change much with that order. The plasma energy and colour can be far off if the moments are false.", "The remaining notes are on the crystal's structure and ground state.", "r²SCAN+U can choose the wrong magnetic order, or give one to a crystal that really has none."], "caution": "Some of these results are doubtful; see the notes after them.", "values": {"unscreened_plasma_energy_of_free_electrons_eV": null, "lowest_plasmon_eV": null, "interband_onset_eV": 0.49, "reflectance_percent": {"450 nm": 42, "550 nm": 41, "633 nm": 39, "650 nm": 39}, "permittivity_at_633_nm": {"ε1": 10, "ε2": 11}, "dip_in_reflectance": {"wavelength_nm": 740, "reflectance_percent": 38}, "interband_ε2": {"0.5 eV": 1.1, "0.75 eV": 4.6, "1 eV": 8.1, "1.25 eV": 14, "1.5 eV": 12, "2 eV": 12, "3 eV": 11, "5 eV": 5.6}, "colour_CIELAB": {"L*": 70, "a*": -1, "b*": -2, "C*": 2}, "sunlight_absorbed_by_an_opaque_piece_percent": 59, "daylight_through_a_10_nm_film_percent": 33, "absorption_of_a_small_sphere_in_water_um2_per_um3": {"400 to 700 nm": 13, "700 to 1350 nm": 4.0}, "mean_interband_ε2_from_800_to_2500_nm": 8.5}, "structure": {"cell": {"a": 7.496}, "sites": [["Sr", "2a", 0, 0, 0], ["Cu", "6b", 0, 0.5, 0.5], ["Pd", "8c", 0.25, 0.25, 0.25], ["O", "24g", 0, 0.1734, 0.3101]], "relaxed_in": "r²SCAN+U (U = 3 eV on Cu)", "starting_structure": "a calculated one from the Alexandria database"}, "ground_state": {"method": "r²SCAN+U", "program": "dft", "energy_above_hull_meV_per_atom": 10, "magnetic_order": "ferromagnetic", "kind_of_order_is_decided_in_this_method": false}, "notes_on_the_results": {"notes": ["In this method it is a semimetal, whose few free carriers depend on how the Fermi level is smeared. Their plasma energy comes out about 0.6 eV, which is too rough to count as a value, and the plasmon gets none either.", "Up to 8 eV, the mean ε₂ of the transitions between bands has local peaks of 14 at 1.3 eV and 13 at 2.6 eV. It first reaches 1 at 0.49 eV.", "The absorption of a small sphere of it in water has no strong, clear peak between 0.5 and 5 eV, but rises to 78 μm² per μm³ by 5 eV. The sphere's plasmon needs ε₁ near −3.5 and a small ε₂.", "The remaining notes are on the crystal's structure and ground state.", "The magnetic order is undecided, since the lowest states are too close to rank with confidence.", "The crystal comes out as a metal with its U, which suits insulators: a U favours moments, and an order of charges or orbitals that would open a gap can be missed."]}, "run_times": {"this_property": ["r²SCAN+U single point with independent-particle optics (20 atoms, 8×8×8 k-mesh, 205 bands, k·p interpolation between the k-points, spin-polarised): 99 s on 16 vCPUs (Intel Xeon)."]}}